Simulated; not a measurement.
{"formula": "LiYO2", "space_group": "Pnma", "property": "orbital make-up of the electronic states", "method": {"name": "r²SCAN, with Löwdin's projections of the states", "program": "our DFT code", "known_error": "In our tests on 61 crystals, our DFT code and VASP agreed within 0.05 eV on a centre and 1 point on a share nine times in ten, but another choice of orbitals often changes a share by 10 to 60% of itself, and typically moves a centre by 0.1 eV, or by 0.3 for an early metal's d and 0.7 for a metal's p."}, "notes": ["Our DFT code projects the states on free atoms' orbitals, made orthogonal by Löwdin's method, and our own script averages over energy, so counts and shares are approximate.", "A shell's centre is the mean energy of the middle 80% of its filled states, over all its element's atoms, and its marks are the means around their 10% and 90% points. Its count includes its share of the bonds, so a formally empty shell has one too.", "What a shell has below the lowest energy that is counted, as in the 2s bands of N, O and F, is left out, so its count can be short.", "Energies are from the valence-band top, and states are counted down to −12 eV. A shell may have gaps between its marks, so its centre is a mean and needn't be a level. Weight in a distant band can pull a mark far out, and the centre too.", "The shares of the highest filled and the lowest empty state are means over any states that are degenerate with them. Those within 0.3 eV can differ, since a flatter band nearby can outweigh that state.", "The rest of the states lies in shells that aren't named, such as most elements' outer s, or in no orbital, as between the atoms. Most metals' empty p shells aren't projected on, so their neighbours' counts and shares take in part of that weight.", "The d shell of Y is wide enough to take in part of the neighbours' states, so its weight in the filled states can be too high.", "The remaining notes are on the crystal's structure and ground state.", "The gap in r²SCAN is typically 20 to 30% too narrow, by our tests."], "values": {"filled_shells": {"Y 4d": {"electrons_per_atom": 1.2, "centre_eV": -1.81, "lower_mark_eV": -2.5, "upper_mark_eV": -0.8}, "O 2p": {"electrons_per_atom": 5.1, "centre_eV": -1.21, "lower_mark_eV": -2.3, "upper_mark_eV": -0.3}}, "shares_within_0.3_eV_of_the_valence_band_top_percent": {"O 2p": 95, "Y 4d": 2, "the rest": 3}, "shares_within_0.3_eV_of_the_conduction_band_bottom_percent": {"Y 4d": 70, "O 2p": 10, "the rest": 20}, "shares_of_the_highest_filled_state_percent": {"O 2p": 98, "the rest": 2}, "shares_of_the_lowest_empty_state_percent": {"Y 4d": 71, "O 2p": 6, "the rest": 22}}, "structure": {"cell": {"a": 11.147, "b": 3.372, "c": 5.266}, "sites": [["Li", "4c", 0.0668, 0.25, 0.0956], ["Y", "4c", 0.3597, 0.25, 0.0449], ["O", "4c", 0.0268, 0.25, 0.7421], ["O", "4c", 0.2051, 0.25, 0.3058]], "relaxed_in": "r²SCAN", "starting_structure": "a calculated one from the Open Quantum Materials Database"}, "ground_state": {"method": "r²SCAN", "program": "our DFT code", "energy_above_hull_meV_per_atom": 0, "magnetic_order": "none"}, "run_times": {"this_property": ["Our DFT code, r²SCAN single point with density of states (16 atoms, 120 k-points, 935-point k-mesh for the density of states): 21 s on 16 vCPUs (Intel Xeon)."]}}